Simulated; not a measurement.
{"title": "A matched pair for the selective deposition of Ru: Ru(EtCp)₂, with Si(nPr)Cl₃ as the inhibitor, on Cu(111) and on SiOCH", "precursor": "Ru(EtCp)₂ [bis(ethylcyclopentadienyl)ruthenium]", "inhibitor": "Si(nPr)Cl₃ [trichloro(propyl)silane]", "co-reactant": "H₂ [hydrogen]", "series": ["Selective deposition: Ru(EtCp)₂ [bis(ethylcyclopentadienyl)ruthenium], after each inhibitor, on two surfaces. The first is bare Cu(111), and the second is methylated amorphous SiO₂ (a model of SiOCH), with 2.8 Si–CH₃ and 1.4 OH per nm²"], "method": "Plane-wave PAW DFT, on periodic slabs. Learned potentials quenched any glass and proposed the poses and paths, and r²SCAN+rVV10 refined the lowest, so it gives the structures, bond lengths and charges. The other functionals' energies are single points on those structures, with hybrids only where the slab has a gap. A lower pose or path may exist, and only a few sorts of first reaction were searched. On a layer those were up to three sorts at what is left of the surface, and one attack on the inhibitor.", "known_errors": "Such calculations failed our test of whether they predict a measured selectivity. A kinetic rule, which we fixed beforehand, turned their energies into a call of growth on one surface, on the other, or with no selectivity. It was right for 22 of 50 published cases (44%), where always saying “no selectivity” is right for 25. Of the 25 selective cases it got 6 and had 3 backwards, and it called 9 of the other 25 selective. Where all the functionals agreed it was right for 19 of 38. On 24 further cases it got 11, as does that same guess. This tests the slabs, the energies and that rule together, and says nothing of any one energy's accuracy. The simpler comparisons of rates that are given here weren't tested themselves, and neither they nor the methods' agreement should be read as a forecast of whether or where a film grows. Each surface is one small, ideal patch, which is taken to stay as it is. A rate is that of the most reactive site that was found, however scarce, so a face with few such sites can seem as reactive as one with many. Steps, grain boundaries, dirt, later reactions, the precursor's decomposition in the gas and the growth of nuclei are left out, so a ratio of first steps' rates isn't a film's selectivity. This method's transition states missed our check against measurements: r²SCAN+rVV10 put 18 of 19, mostly of small molecules on silicon and metals, lower against the gas than experiments do, and was off by 0.38 eV on average (76% of their mean size, or 3.7 decades in a rate at 250 °C), and rev-vdW-DF2 by 0.30 eV (59%). A second check judged r²SCAN+rVV10's mean errors by pass marks that we fixed beforehand. Its measurements are mostly of small molecules, and its desorptions mostly of weakly bound ones, near 200 K. The 55 free-energy barriers to desorption from metals were 22% off, mostly too high, which passes, but is no better than guessing one value for all (rev-vdW-DF2 was 30% off, mostly too low, and misses). Without Au and Ag r²SCAN+rVV10's error is 32%, which would miss. The 31 on bare oxides and graphite were 18% off, which passes (rev-vdW-DF2 was 29% off, and misses). The 20 prefactors of desorption were 1.5 decades off, mostly too high, which only just passes, but is no better than guessing one value for all. The 16 free-energy barriers to a first reaction on metals were 26% off, mostly too low, which misses (rev-vdW-DF2 was 26% off, mostly too low, and misses). The 14 free-energy barriers to a layer's decomposition on metals were 51% off, mostly too high, which misses, and is no better than guessing one value for all (rev-vdW-DF2 was 50% off, and misses). The worst was four times too high, in a perfect layer that left its fragments no free site, and 3 more layers gave no value. The 10 chances that a precursor reacts at a collision were 4.2 decades off, too high in 8, which misses, and is no better than guessing one value for all (rev-vdW-DF2 was 4.0 decades off, too high in 8, and misses). About half of those references are our estimates from the dose that saturates a face, whereas the calculation is for its best site. The 12 chances that H₂ or CH₄ reacts at a collision with a metal were 1.6 decades off, too high in 12, which passes (rev-vdW-DF2 was 1.0 decades off, too high in 10, and passes). The 43 full layers' densities were 27% off, which misses. On metals the outcome was right for 42 of 43 molecules that react on heating, and 18 of 27 that leave whole, which misses. Another 5 of its slowest cases hadn't ended. No rate was checked for a precursor of Mo, Ru or Hf, on a native oxide, or for any precursor on a layer. The SiOCH slab may not be in its lowest form. ", "definitions": "Energies are electronic ones, in eV, with no zero-point term. A binding energy, a top and a reaction energy count from the surface and the molecule apart, and are negative where they lie lower. A reaction's top is its highest saddle, or what stands in for one, and its products may lie higher still. Its barrier is that top above the whole molecule's bound state, as it's given. No barrier was searched between that state and the gas or a path's start, so the desorption barrier is taken as the binding's size. A reaction's values are those of the site where its path was followed, and its product may lie lower at another. A table of the fastest reaction's rates takes each method's own fastest at each temperature. But on a layer each reaction's way in from the gas was followed too, and gives the top where it's the harder step. A layer's loss counts from the intact layer, with any co-reactant apart. It's that of one of the better-held molecules, so a weaker one may go sooner, and the last ones later. A method that has no value for it is given r²SCAN+rVV10's in the fates. Those and the uptakes are a freshly dosed layer's, before any co-reactant. A star marks what is bound to the surface, and ·H a molecule or ligand that has taken up a hydrogen.", "rates": {"about": "Rates are by transition-state theory, from each named method's energies on r²SCAN+rVV10's structures, with a value for each temperature. The spread is the range of the methods' logarithms. rev-vdW-DF2 and optB88-vdW are close kin, so their agreement shows little. Gases are ideal, with their translation, rigid rotation, symmetry number and spin. Calculated vibrations are r²SCAN+rVV10's harmonic ones, of the whole molecule and of the surface's light atoms that it engages. A small imaginary one counts as real, and any under 50 cm⁻¹ is raised to that. Estimated vibrations come from a rule of ours, which turns a gas's rigid motions into soft vibrations and is fitted to calculated ones, so their prefactors are only typical ones. On 919 calculated states, most of them outside that fit, it misses the free energy's thermal part by 12% on average (about 13-fold in a rate at 280 °C), and by far more with bulky ligands, so it's shifted to match a like calculated state where there is one. For a bulky precursor that is bonded or reacting on an insulator's layer, that shift instead comes from fits of ours to how tightly its structure is held, made on about 4,000 calculated states. With each face left out in turn, they miss those states' thermal part by 5% on average (about threefold in a rate at 250 °C). They're less sure in the most crowded states, and at a top that is no saddle. On a conductor's layer the same fits are used, and are less sure, since they were made on insulators. They're corrected there by half of their mean miss on the clean face, for that precursor or else for others. Every site is taken to cover 0.2 nm², to match the calculated one, to ignore its neighbours and to trap each molecule that strikes it while it's empty. Desorption follows from that by detailed balance. “At once” marks a constant over kT/h, about 10¹³ s⁻¹, where this theory fails and no spread is given. A reaction's rate is how fast an unreacted site is converted for good, if that were its only reaction. A product can fall back until its by-product leaves, or until a further step uses it up, which is assumed to take a second. Only the time that a site spends unreacted is counted, so a rate can exceed that step's. A layer's group that leaves as a molecule counts as lost only once it's in the gas. An H atom that splits off an arriving molecule on a metal is assumed not to return. The rate includes the wait for a molecule, so it can't exceed the collisions, and methods that all reach that limit may still differ on the barrier. Tunnelling, other conformers and a weakly bound molecule's free gliding are left out, so the spread isn't the whole error. These are single steps on an ideal face, and not rates of growth.", "celsius": [150, 250, 350], "pressures_Pa": {"precursor": 10, "inhibitor": 100, "co-reactant": 100}}, "surfaces": {"Cu(111)": {"is": "bare Cu(111)", "work_function_eV": {"r²SCAN+rVV10": 4.93}}, "SiOCH": {"is": "methylated amorphous SiO₂ (a model of SiOCH), with 2.8 Si–CH₃ and 1.4 OH per nm²", "note": "This is one patch of 1.5 nm² of one glass, whose sites differ from each other and from other patches'. It has strained small rings, and hollows about 5 Å deep. Its methyls are all on top, where a real low-k film also has them inside, and often pores.", "slab's_band_edges_from_the_vacuum_eV": {"r²SCAN+rVV10": {"highest_filled": -7.73, "lowest_empty": -1.43}, "HSE06-D3(BJ)": {"highest_filled": -8.57, "lowest_empty": -1.24}}}}, "precursor_on_the_clean_surfaces": {"Cu(111)": {"cell": "0.88 nm², 64 atoms before the gas, 4×4 k-points and 510 eV", "whole_molecule": {"held_by": "no bond or hydrogen bond, going by distances", "shortest_distances_Å": {"its H to the face's Cu": 2.29}, "bader_charge_of_the_bound_molecule_e": -0.06, "binding_energy_eV": {"r²SCAN+rVV10": -1.11, "rev-vdW-DF2": -0.88, "optB88-vdW": -1.16, "spread": "0.28 eV (25%)"}, "vibrations": "calculated", "desorption": {"log10_prefactor_per_second_at_250_C": 16.8, "log10_rate_constant_per_second": {"r²SCAN+rVV10": [4.1, 6.6, 8.2], "rev-vdW-DF2": [6.8, 8.8, 10.0], "optB88-vdW": [3.6, 6.1, 7.8], "spread": [3.2, 2.7, 2.2]}}}, "fastest_reaction_by_r²SCAN+rVV10_at_250_C": {"equation": "Ru(EtCp)₂ → C₁₄H₁₇Ru* + H*, by C–H scission", "doubts": ["Some of these results are doubtful; see the notes after them."], "sort": "scission of one of its C–H bonds", "lengths_at_its_top_Å": {"C–H, parting": 1.61}, "bader_charge_of_the_gas's_atoms_at_its_end_e": -0.65, "barrier_eV": {"r²SCAN+rVV10": 1.07, "rev-vdW-DF2": 1.22, "optB88-vdW": 1.33, "spread": "0.26 eV (24%)"}, "top_eV": {"r²SCAN+rVV10": -0.04, "rev-vdW-DF2": 0.34, "optB88-vdW": 0.17, "spread": "0.38 eV"}, "reaction_energy_eV": {"r²SCAN+rVV10": -1.02, "rev-vdW-DF2": -0.47, "optB88-vdW": -0.62, "spread": "0.55 eV (54%)"}, "vibrations": "calculated and estimated", "log10_prefactor_per_second_at_250_C": 12.4, "notes_on_the_results": {"doubts": ["By r²SCAN+rVV10 at 250 °C its H could return within a second, so its rate holds only if that H is carried off.", "On its path the molecule comes near its periodic image, so the values include that contact."]}}, "log10_rate_of_the_fastest_reaction_per_site_per_second": {"r²SCAN+rVV10": [1.4, 1.3, 1.0], "rev-vdW-DF2": [-2.8, -2.4, -2.1], "optB88-vdW": [-1.5, -0.8, -0.7], "spread": [4.2, 3.7, 3.1]}, "other_reactions": [{"equation": "Ru(EtCp)₂ → Ru(EtCp)* + EtCp*", "doubts": ["Its top is the highest structure on the lowest way through all that DFT's search calculated, and may be no true saddle.", "Some of these results are doubtful; see the notes after them."], "r²SCAN+rVV10": {"reaction_energy_eV": -0.8}, "notes_on_the_results": {"doubts": ["At 250 °C its product mostly falls back.", "On its path the molecule comes near its periodic image, so the values include that contact."]}}]}, "SiOCH": {"whole_molecule": {"held_by": "no bond or hydrogen bond, going by distances", "shortest_distances_Å": {"its C to the face's H": 2.1}, "bader_charge_of_the_bound_molecule_e": 0.03, "binding_energy_eV": {"r²SCAN+rVV10": -0.84, "rev-vdW-DF2": -0.77, "optB88-vdW": -1.1, "HSE06-D3(BJ)": -0.97, "ωB97M-V": -0.9, "spread": "0.33 eV (39%)"}, "vibrations": "calculated", "desorption": {"log10_prefactor_per_second_at_250_C": 17.3, "log10_rate_constant_per_second": {"r²SCAN+rVV10": [8.6, 10.3, 11.4], "rev-vdW-DF2": [9.3, 10.9, 11.9], "optB88-vdW": [5.5, 7.8, 9.3], "HSE06-D3(BJ)": [7.0, 9.0, 10.3], "ωB97M-V": [7.8, 9.6, 10.8], "spread": [3.8, 3.1, 2.6]}}}, "fastest_reaction_by_r²SCAN+rVV10_at_250_C": {"equation": "O–H* + Ru(EtCp)₂ → O–Ru(EtCp)* + EtCpH", "doubts": ["Some of these results are doubtful; see the notes after them."], "sort": "exchange of its EtCp with the face's O–H", "lengths_at_its_top_Å": {"O–H, parting": 1.24, "H–C, forming": 1.35, "Ru–O, forming": 2.17}, "barrier_eV": {"r²SCAN+rVV10": 2.02, "rev-vdW-DF2": 1.98, "optB88-vdW": 1.91, "HSE06-D3(BJ)": 2.21, "ωB97M-V": 2.35, "spread": "0.44 eV (22%)"}, "top_eV": {"r²SCAN+rVV10": 1.18, "rev-vdW-DF2": 1.2, "optB88-vdW": 0.81, "HSE06-D3(BJ)": 1.24, "ωB97M-V": 1.44, "spread": "0.63 eV (53%)"}, "reaction_energy_with_the_by_product_in_the_gas_eV": {"r²SCAN+rVV10": 1.98, "rev-vdW-DF2": 1.89, "optB88-vdW": 1.57, "HSE06-D3(BJ)": 1.96, "ωB97M-V": 2.02, "spread": "0.45 eV (23%)"}, "desorption_barrier_of_the_by_product_eV": {"r²SCAN+rVV10": 1.73, "rev-vdW-DF2": 1.62, "optB88-vdW": 1.71, "HSE06-D3(BJ)": 1.57, "ωB97M-V": 1.57, "spread": "0.16 eV (9%)"}, "vibrations": "calculated", "log10_prefactor_per_second_at_250_C": 12.2, "notes_on_the_results": {"doubts": ["A stretch of its way has no located saddle, and a higher one may lie there."]}}, "log10_rate_of_the_fastest_reaction_per_site_per_second": {"r²SCAN+rVV10": [-18.6, -14.5, -11.5], "rev-vdW-DF2": [-17.8, -13.6, -10.9], "optB88-vdW": [-13.9, -10.6, -8.3], "HSE06-D3(BJ)": [-18.7, -14.3, -11.4], "ωB97M-V": [-19.5, -15.1, -12.5], "spread": [5.6, 4.5, 4.2]}}}, "inhibitor_on_the_clean_surfaces": {"Cu(111)": {"cell": "0.88 nm², 64 atoms before the gas, 4×4 k-points and 510 eV", "whole_molecule": {"held_by": "no bond or hydrogen bond, going by distances", "shortest_distances_Å": {"its Cl to the face's Cu": 2.97}, "bader_charge_of_the_bound_molecule_e": -0.06, "binding_energy_eV": {"r²SCAN+rVV10": -0.75, "rev-vdW-DF2": -0.57, "optB88-vdW": -0.75, "spread": "0.18 eV (24%)"}, "vibrations": "calculated", "desorption": {"log10_prefactor_per_second_at_250_C": 17.1, "log10_rate_constant_per_second": {"r²SCAN+rVV10": [9.1, 10.7, 11.7], "rev-vdW-DF2": [11.3, 12.5, "at once"], "optB88-vdW": [9.2, 10.7, 11.8], "spread": [2.2, 1.8, null]}}}, "fastest_reaction_by_r²SCAN+rVV10_at_250_C": {"equation": "Si(nPr)Cl₃ → Si(nPr)Cl₂* + Cl*", "sort": "scission of its Si–Cl bond", "lengths_at_its_top_Å": {"Si–Cl, parting": 2.22}, "bader_charge_of_the_gas's_atoms_at_its_end_e": -0.68, "barrier_eV": {"r²SCAN+rVV10": 0.87, "rev-vdW-DF2": 0.9, "optB88-vdW": 0.97, "spread": "0.10 eV (11%)"}, "top_eV": {"r²SCAN+rVV10": 0.11, "rev-vdW-DF2": 0.33, "optB88-vdW": 0.23, "spread": "0.22 eV (200%)"}, "reaction_energy_eV": {"r²SCAN+rVV10": -1.54, "rev-vdW-DF2": -1.05, "optB88-vdW": -1.13, "spread": "0.49 eV (32%)"}, "vibrations": "calculated", "log10_prefactor_per_second_at_250_C": 12.4}, "log10_rate_of_the_fastest_reaction_per_site_per_second": {"r²SCAN+rVV10": [-1.6, -1.2, -1.0], "rev-vdW-DF2": [-4.1, -3.3, -3.7], "optB88-vdW": [-2.9, -2.3, -3.0], "spread": [2.5, 2.1, 2.7]}, "other_reactions": [{"equation": "Si(nPr)Cl₃ → SiC₃H₇Cl₂* + Cl*", "r²SCAN+rVV10": {"reaction_energy_eV": -1.48}}]}, "SiOCH": {"whole_molecule": {"held_by": "1 hydrogen bond between its Cl and the face's H", "shortest_distances_Å": {"its Cl to the face's H": 2.34}, "bader_charge_of_the_bound_molecule_e": 0.02, "binding_energy_eV": {"r²SCAN+rVV10": -0.64, "rev-vdW-DF2": -0.63, "optB88-vdW": -0.89, "HSE06-D3(BJ)": -0.81, "ωB97M-V": -0.71, "spread": "0.26 eV (41%)"}, "vibrations": "calculated", "desorption": {"log10_prefactor_per_second_at_250_C": 17.4, "log10_rate_constant_per_second": {"r²SCAN+rVV10": [11.1, 12.3, 13.1], "rev-vdW-DF2": [11.2, 12.4, "at once"], "optB88-vdW": [8.1, 9.9, 11.0], "HSE06-D3(BJ)": [9.1, 10.7, 11.7], "ωB97M-V": [10.3, 11.6, 12.5], "spread": [3.1, 2.5, null]}}}, "fastest_reaction_by_r²SCAN+rVV10_at_250_C": {"equation": "O–H* + Si(nPr)Cl₃ → O–Si(nPr)Cl₂* + HCl", "sort": "exchange of its Cl with the face's O–H", "lengths_at_its_top_Å": {"O–H, parting": 0.98, "Si–Cl, parting": 2.23, "H–Cl, forming": 2.16, "Si–O, forming": 1.92}, "barrier_eV": {"r²SCAN+rVV10": 1.07, "rev-vdW-DF2": 1.08, "optB88-vdW": 1.16, "HSE06-D3(BJ)": 1.13, "ωB97M-V": 1.09, "spread": "0.09 eV (8%)"}, "top_eV": {"r²SCAN+rVV10": 0.43, "rev-vdW-DF2": 0.45, "optB88-vdW": 0.27, "HSE06-D3(BJ)": 0.33, "ωB97M-V": 0.39, "spread": "0.18 eV (42%)"}, "reaction_energy_with_the_by_product_in_the_gas_eV": {"r²SCAN+rVV10": -0.58, "rev-vdW-DF2": -0.53, "optB88-vdW": -0.72, "HSE06-D3(BJ)": -0.67, "ωB97M-V": -0.66, "spread": "0.19 eV (33%)"}, "desorption_barrier_of_the_by_product_eV": {"r²SCAN+rVV10": 0.3, "rev-vdW-DF2": 0.28, "optB88-vdW": 0.37, "HSE06-D3(BJ)": 0.32, "ωB97M-V": 0.31, "spread": "0.09 eV (30%)"}, "vibrations": "calculated", "log10_prefactor_per_second_at_250_C": 11.0}, "log10_rate_of_the_fastest_reaction_per_site_per_second": {"r²SCAN+rVV10": [-7.4, -6.2, -5.4], "rev-vdW-DF2": [-7.7, -6.5, -5.7], "optB88-vdW": [-5.5, -4.7, -4.1], "HSE06-D3(BJ)": [-6.2, -5.3, -4.6], "ωB97M-V": [-6.9, -5.8, -5.1], "spread": [2.2, 1.8, 1.6]}}}, "inhibitor_layers": {"Cu(111)": {"form": "a layer of SiC₃H₇Cl₂ and Cl from Si(nPr)Cl₃, held by Si–Cu bonds (Si(nPr)Cl₃ → SiC₃H₇Cl₂* + Cl*)", "molecules_in_the_cell": 3, "molecules_per_nm2": 2.0, "height_Å": 5.7, "bonds_to_the_face_of_its_largest_fragment": {"Si–Cu": {"for_each_molecule": 1.3, "mean_Å": 2.43}, "Cl–Cu": {"for_each_molecule": 1.7, "mean_Å": 2.62}}, "share_of_the_face_hidden_from_above": 0.93, "widest_opening_from_above_Å": 1.0, "widest_opening_with_one_missing_Å": 4.2, "energy_of_adding_the_first_eV": {"r²SCAN+rVV10": -1.51, "rev-vdW-DF2": -1.01, "optB88-vdW": -1.06, "spread": "0.50 eV (33%)"}, "loss_by_heat": {"equation": "C₃H₇Cl₂Si* → C₃H₇* + Cl₂Si*", "doubts": ["Some of these results are doubtful; see the notes after them."], "top_eV": {"r²SCAN+rVV10": 1.55, "rev-vdW-DF2": 1.49, "optB88-vdW": 1.53, "spread": "0.06 eV (4%)"}, "reaction_energy_eV": {"r²SCAN+rVV10": 1.49, "rev-vdW-DF2": 1.47, "optB88-vdW": 1.52, "spread": "0.05 eV (3%)"}, "vibrations": "estimated", "log10_rate_of_crossing_its_top_per_molecule_per_second": {"r²SCAN+rVV10": [-5.5, -1.9, 0.6], "rev-vdW-DF2": [-4.8, -1.3, 1.1], "optB88-vdW": [-5.3, -1.7, 0.7], "spread": [0.7, 0.6, 0.5]}, "notes_on_the_results": {"doubts": ["By r²SCAN+rVV10 at 250 °C its product mostly falls back, so its rate of crossing is an upper limit on its decomposing by this path.", "Its top has no imaginary vibration among the atoms that were moved, so it's very flat, or needs more of the face to move.", "In C₃H₇Cl₂Si* → C₃H₇* + Cl₂Si* nothing was followed to the gas. Its products lie where the path ended, which may be far above their lowest places. So the molecule may decompose nearly as fast as it crosses that top."]}}}, "SiOCH": {"form": "a layer of SiC₃H₇Cl₂ from Si(nPr)Cl₃, held by Si–O bonds, in place of some of the face's H (Si(nPr)Cl₃ + H* → SiC₃H₇Cl₂* + HCl)", "doubts": ["Some of these results are doubtful; see the notes after them."], "molecules_in_the_cell": 1, "molecules_per_nm2": 0.7, "height_Å": 2.6, "bonds_to_the_face": {"Si–O": {"for_each_molecule": 1.0, "mean_Å": 1.61}}, "share_of_the_face_hidden_from_above": 0.27, "widest_opening_from_above_Å": 8.5, "face's_protons_left_in_the_cell": {"O–H": 1}, "energy_of_adding_the_first_eV": {"r²SCAN+rVV10": -0.67, "rev-vdW-DF2": -0.62, "optB88-vdW": -0.88, "HSE06-D3(BJ)": -0.8, "ωB97M-V": -0.78, "spread": "0.26 eV (39%)"}, "notes_on_the_results": {"doubts": ["By r²SCAN+rVV10 this form wouldn't be taken up in 100 s at 100 Pa and then stay for a second, between 100 and 300 °C, so the layer may not form.", "The layer that we call full hides 27% of the face, not counting the face's own groups, and has an opening 8.5 Å wide. Molecules in another form might fill that."]}}}, "precursor_on_a_full_layer": {"Cu(111)": {"note": "These take the layer as given, though r²SCAN+rVV10 doesn't show it to stay at 350 °C.", "cell": "1.48 nm², with 150 atoms in the slab and its layer, 2×2 k-points and a cutoff of 510 eV", "whole_molecule": {"held_by": "no bond or hydrogen bond, going by distances", "shortest_distances_Å": {"its H to an inhibitor's H": 2.2}, "height_of_its_Ru_above_the_undisturbed_layer's_highest_heavy_atom_Å": 2.6, "bader_charge_of_the_bound_molecule_e": 0.03, "binding_energy_eV": {"r²SCAN+rVV10": -0.85, "rev-vdW-DF2": -0.79, "optB88-vdW": -1.1, "spread": "0.31 eV (36%)"}, "vibrations": "estimated", "desorption": {"log10_prefactor_per_second_at_250_C": 18.2, "log10_rate_constant_per_second": {"r²SCAN+rVV10": [9.5, 11.2, 12.3], "rev-vdW-DF2": [10.1, 11.7, 12.7], "optB88-vdW": [6.5, 8.7, 10.2], "spread": [3.6, 3.0, 2.5]}}}, "fastest_reaction_by_r²SCAN+rVV10_at_250_C": {"equation": "Ru(EtCp)₂ → C₁₄H₁₇Ru* + H*, by C–H scission", "doubts": ["Some of these results are doubtful; see the notes after them."], "sort": "scission of one of its C–H bonds", "lengths_at_its_top_Å": {"C–H, parting": 1.76}, "barrier_eV": {"r²SCAN+rVV10": 1.5, "rev-vdW-DF2": 1.52, "optB88-vdW": 1.49, "spread": "0.03 eV (2%)"}, "reaction_energy_eV": {"r²SCAN+rVV10": 0.34, "rev-vdW-DF2": 0.56, "optB88-vdW": 0.26, "spread": "0.30 eV (88%)"}, "vibrations": "estimated", "log10_prefactor_per_second_at_250_C": 13.2, "notes_on_the_results": {"doubts": ["By r²SCAN+rVV10 at 250 °C its H could return within a second, so its rate holds only if that H is carried off.", "Its saddle wasn't followed down to the reactants and the products.", "The search moved inhibitors by up to 4.9 Å across the face, and the energies include that. No barrier to those moves was calculated, so the layer may block more than this shows."]}}, "log10_rate_of_the_fastest_reaction_per_site_per_second": {"r²SCAN+rVV10": [-7.8, -6.6, -5.7], "rev-vdW-DF2": [-8.7, -7.3, -6.3], "optB88-vdW": [-4.8, -4.1, -3.6], "spread": [3.9, 3.2, 2.7]}, "other_reactions": [{"equation": "[Cl]* + Ru(EtCp)₂ → EtCp* + [Cl]Ru(EtCp), where the inhibitor's group is in square brackets", "r²SCAN+rVV10": {"reaction_energy_with_the_by_product_in_the_gas_eV": 2.79}, "notes_on_the_results": {"doubts": ["It rises to its products, with no saddle.", "In the learned potential its products didn't keep the equation's bonds while they lay together on the surface, so only their energy apart is given."]}}]}, "SiOCH": "It wasn't calculated, since this layer isn't shown to stay at any of these temperatures, by any of the methods."}, "precursor_on_a_layer_with_one_molecule_missing": {"Cu(111)": {"note": "These take the layer as given, though r²SCAN+rVV10 doesn't show it to stay at 350 °C.", "cell": "1.48 nm², with 136 atoms in the slab and its layer, 2×2 k-points and a cutoff of 510 eV", "whole_molecule": {"held_by": "no bond or hydrogen bond, going by distances", "shortest_distances_Å": {"its C to the face's Cu": 2.61}, "height_of_its_Ru_above_the_undisturbed_layer's_highest_heavy_atom_Å": 0.3, "bader_charge_of_the_bound_molecule_e": 0.07, "binding_energy_eV": {"r²SCAN+rVV10": -1.28, "rev-vdW-DF2": -1.07, "optB88-vdW": -1.39, "spread": "0.32 eV (25%)"}, "vibrations": "estimated", "desorption": {"log10_prefactor_per_second_at_250_C": 18.2, "log10_rate_constant_per_second": {"r²SCAN+rVV10": [4.3, 7.0, 8.8], "rev-vdW-DF2": [6.9, 9.1, 10.5], "optB88-vdW": [3.1, 6.0, 7.9], "spread": [3.8, 3.1, 2.6]}}}, "fastest_reaction_by_r²SCAN+rVV10_at_250_C": {"equation": "Ru(EtCp)₂ → C₁₄H₁₇Ru* + H*, by C–H scission", "doubts": ["Some of these results are doubtful; see the notes after them."], "sort": "scission of one of its C–H bonds", "lengths_at_its_top_Å": {"C–H, parting": 1.66}, "barrier_eV": {"r²SCAN+rVV10": 1.32, "rev-vdW-DF2": 1.37, "optB88-vdW": 1.38, "spread": "0.06 eV (5%)"}, "top_eV": {"r²SCAN+rVV10": 0.04, "rev-vdW-DF2": 0.3, "optB88-vdW": -0.01, "spread": "0.31 eV"}, "reaction_energy_eV": {"r²SCAN+rVV10": -0.99, "rev-vdW-DF2": -0.59, "optB88-vdW": -0.92, "spread": "0.40 eV (40%)"}, "vibrations": "estimated", "log10_prefactor_per_second_at_250_C": 13.4, "notes_on_the_results": {"doubts": ["By r²SCAN+rVV10 at 250 °C its H could return within a second, so its rate holds only if that H is carried off.", "Its saddle wasn't followed down to the reactants and the products.", "The search moved inhibitors by up to 3.0 Å across the face, and the energies include that. No barrier to those moves was calculated, so the layer may block more than this shows."]}}, "log10_rate_of_the_fastest_reaction_per_site_per_second": {"r²SCAN+rVV10": [-0.6, -0.5, -0.5], "rev-vdW-DF2": [-3.4, -3.0, -2.6], "optB88-vdW": [-0.9, 0.0, -0.1], "spread": [2.8, 3.0, 2.5]}, "other_reactions": [{"equation": "Ru(EtCp)₂ → Ru(EtCp)* + EtCp*", "doubts": ["Some of these results are doubtful; see the notes after them."], "r²SCAN+rVV10": {"reaction_energy_eV": -0.58}, "notes_on_the_results": {"doubts": ["At 250 °C its product mostly falls back.", "Its saddle wasn't followed down to the reactants and the products.", "The search moved inhibitors by up to 3.9 Å across the face, and the energies include that. No barrier to those moves was calculated, so the layer may block more than this shows."]}}]}, "SiOCH": "It wasn't calculated, since this layer isn't shown to stay at any of these temperatures, by any of the methods."}, "comparison": {"about": "These are calculated steps on ideal slabs, and no forecast of whether or where a film grows, even where the methods agree. A rule that we built on such steps called 22 of 50 published cases of selective deposition rightly (44%), where always saying “no selectivity” gets 25. What follows comes from the same states as the rates above. The precursor's uptake is how often an empty site gains it for at least a second. Where the bound molecule stays that long, every collision is assumed to count, less any that a calculated saddle before that state turns back. Otherwise it's the collisions times the chance of its likeliest reaction that leaves its central atom there. It has a range where a product can fall back or carry that atom off, or where the whole molecule, if it ignored its neighbours, would fill most sites but leaves within a second, as the further step that uses that state up takes a second or no time. Where r²SCAN+rVV10 has a by-product leave within that second, its calculated exit is the further step, and gives no range. By our own criterion the inhibitor stays where a lone molecule takes the layer's form within 100 s at 100 Pa, and then can't return to the gas within a second. A form that loses an H to a metal, or an acidic one to a bare metallic nitride's N or a metal's adsorbed O (whose hop to the metal is assumed), stays instead unless it's over 0.2 eV uphill in free energy, with that H adsorbed or gone as H₂ at 0.1 Pa, and always where we lack the H's energy. The layer is then taken to be complete, unless heat removes one of its molecules, or takes one over the top of a scission on a metal (other than a β hydrogen's), within a second, which may only thin it, and the precursor then has no rate. Nor has it where a form that wouldn't last crosses such a top, or loses one of two fragments other than H, sooner than it returns to the gas. Otherwise, where no form stays the surface is taken to be clean, though a few molecules may still break there, and where only another form does, whose layer wasn't calculated, the precursor has no rate. A layer is full by our own cut-off on what a further molecule gains, and a missing molecule's site is as it was before the inhibitor came. Further bonds, cross-links and reactions of a molecule's leftover ligands are left out, and only a few sorts of loss were searched. A form that has given off a by-product is assumed not to return, though on a hydroxylated oxide it might, by taking a neighbouring OH's proton.", "the_inhibitor's_fate": {"Cu(111)": {"r²SCAN+rVV10": ["stays", "stays", "may decompose"], "rev-vdW-DF2": ["reacts too slowly to stay", "reacts too slowly to stay", "doesn't stay"], "optB88-vdW": ["reacts too slowly to stay", "reacts too slowly to stay", "doesn't stay"]}, "SiOCH": {"r²SCAN+rVV10": ["reacts too slowly to stay", "reacts too slowly to stay", "reacts too slowly to stay"], "rev-vdW-DF2": ["reacts too slowly to stay", "reacts too slowly to stay", "reacts too slowly to stay"], "optB88-vdW": ["reacts too slowly to stay", "reacts too slowly to stay", "reacts too slowly to stay"], "HSE06-D3(BJ)": ["reacts too slowly to stay", "reacts too slowly to stay", "reacts too slowly to stay"], "ωB97M-V": ["reacts too slowly to stay", "reacts too slowly to stay", "reacts too slowly to stay"]}}, "log10_of_the_precursor's_uptake_on_Cu(111)_over_that_on_SiOCH": {"without the inhibitor": {"r²SCAN+rVV10": ["16.4 to 22.8", 15.8, 12.6], "rev-vdW-DF2": ["12.1 to 15.0", 11.2, 8.9], "optB88-vdW": ["9.4 to 18.1", 9.8, 7.6], "spread": [7.8, 6.0, 5.0]}}, "at_250_C": {"the inhibitor": "By r²SCAN+rVV10, on Cu(111) the inhibitor stays, and on SiOCH it reacts too slowly to stay. On Cu(111) heat breaks up a better-held molecule of the layer in very roughly 10^2 s (C₃H₇Cl₂Si* → C₃H₇* + Cl₂Si*, +1.5 eV), though its fragments lie so high, where its path ended, that they would nearly always rejoin. What that leaves can differ from the calculated gap. On Cu(111) each of its molecules keeps a reactive group on its Si, whose further reactions are left out. On Cu(111) no rate is given for the layer's loss by H₂. By rev-vdW-DF2 and optB88-vdW, on Cu(111) it reacts too slowly to stay.", "without the inhibitor": "By r²SCAN+rVV10, on Cu(111) the precursor is taken up by reacting (Ru(EtCp)₂ → C₁₄H₁₇Ru* + H*, by C–H scission), at about 10^1 s⁻¹. On Cu(111) that holds only if the H that it loses doesn't return. On SiOCH the precursor is taken up by reacting (O–H* + Ru(EtCp)₂ → O–Ru(EtCp)* + EtCpH), at under 10^-10 s⁻¹. On SiOCH part of that reaction's way has no calculated top, so the rate may be too high. Its calculated uptake is at least tenfold faster on Cu(111) by all 3 methods."}}, "run_times": {"about": "Measured hours of all the calculations that this pair draws on, most of which other records share. A card is a GPU.", "programs": ["dft", "dft", "PET-MAD-S 1.6.0", "simple-dftd3 1.7"], "r²SCAN+rVV10": {"core_hours": 1675.44, "card_hours": 0.04}, "rev-vdW-DF2": {"core_hours": 212.57}, "optB88-vdW": {"core_hours": 208.82}, "HSE06-D3(BJ)": {"core_hours": 0.41, "card_hours": 0.07}, "ωB97M-V": {"core_hours": 1.29, "card_hours": 0.15}, "searches, and other runs": {"core_hours": 506.58, "card_hours": 0.2}}}